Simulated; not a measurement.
{"formula": "CoSi3P3", "space_group": "P2_1", "property": "effective masses", "method": {"name": "r²SCAN without spin–orbit coupling or phonons, as the bare bands' conductivity masses, averaged over each edge's carriers at 300 K", "program": "The DFT code and BoltzTraP2 26.3.1", "known_error": "We have no test on the edges of a gap that may lie between d levels, whose masses depend strongly on the functional."}, "notes": ["A carrier's mass is the harmonic mean over directions.", "The distance to the next band is the least at one k-point, among the states within 0.1 eV of the edge.", "Coordinates of k are in the reciprocal axes of the conventional cell.", "The remaining notes are on the crystal's structure and ground state.", "The gap in r²SCAN is typically 20 to 30% too narrow, by our tests."], "values": {"electron_mass_mₑ": 0.81, "electron_masses_by_direction_mₑ": {"along b": 0.47, "at 18° from the normal to the bc plane": 0.86, "at 18° from c": 2.3}, "electron_density_of_states_mass_mₑ": 2.7, "effective_density_of_conduction_states_at_300_K_per_cm3": 1.1e+20, "conduction_bottom_at": "near k = (0.4, 0.47, −0.04)", "distance_to_the_next_conduction_band_eV": 0.0, "hole_mass_mₑ": 1.4, "hole_masses_by_direction_mₑ": {"along b": 1.2, "at 7° from a": 1.2, "at 7° from the normal to the ab plane": 2.1}, "hole_density_of_states_mass_mₑ": 3.5, "effective_density_of_valence_states_at_300_K_per_cm3": 1.6e+20, "valence_top_at": "near k = (0.42, 0, −0.08)", "distance_to_the_next_valence_band_eV": 0.0}, "structure": {"cell": {"a": 5.903, "b": 5.712, "c": 12.747, "beta": 90.09}, "sites": [["Co", "2a", 0.0077, 0, 0.3784], ["Co", "2a", 0.4811, 0.0687, 0.8852], ["Si", "2a", 0.0633, 0.5362, 0.9276], ["Si", "2a", 0.0792, 0.3691, 0.4542], ["Si", "2a", 0.1734, 0.505, 0.1805], ["Si", "2a", 0.3613, 0.9502, 0.4272], ["Si", "2a", 0.3723, 0.9707, 0.7227], ["Si", "2a", 0.473, 0.9374, 0.1717], ["P", "2a", 0.0253, 0.1264, 0.6738], ["P", "2a", 0.124, 0.1422, 0.9264], ["P", "2a", 0.1315, 0.1106, 0.2196], ["P", "2a", 0.3463, 0.5777, 0.6797], ["P", "2a", 0.4134, 0.6971, 0.9507], ["P", "2a", 0.4391, 0.5527, 0.4277]], "relaxed_in": "r²SCAN", "starting_structure": "a calculated one from the Materials Project"}, "ground_state": {"method": "r²SCAN", "program": "dft", "energy_above_hull_meV_per_atom": 0, "magnetic_order": "none"}, "run_times": {"this_property": ["r²SCAN single point with band energies, 6 runs (28 atoms, 24 k-points): from 25 s (bands at 39 k-points) to 1.9 min (bands at 250 k-points) on 16 vCPUs, summing to 7.9 min.", "r²SCAN single point with band energies (28 atoms, 24 k-points, bands at 2 k-points): 28 s on 4 vCPUs (Intel Xeon).", "BoltzTraP2, band interpolation and Boltzmann transport (28 atoms, 12 bands, 783 irreducible k-points): 20 s on 4 vCPUs (Intel Xeon).", "Together these used 2.2 vCPU-hours."]}}